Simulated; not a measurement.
{"title": "an adsorbed TiCl taking Cl from the terrace, and leaving as TiCl₂, on Ti(0001) with 4 Cl on the cell's terrace", "sort": "a metal adatom's uptake of a ligand, and its desorption", "process": "chemical etching, by neutral molecules or atoms in a vacuum, with no ions, light or solvent", "equation": "*TiCl + *Cl → TiCl₂(g)", "notation": "A star marks an atom or group that is bound to the metal, and (g) one molecule in the gas. The adatom is written with every ligand that touches it, whether or not that also touches the terrace.", "surface": "Ti(0001), with one Ti adatom as *TiCl, and 4 further Cl on the terrace in each cell (3.4 per nm²). A learned potential relaxed 240 arrangements, and DFT 3 of the lowest that have just those ligands on the adatom, a further Cl near it and a whole terrace. The lowest that kept those ligands and the terrace in DFT began the search for paths. But the energies count from a form that r²SCAN+rVV10 puts about 0.17 eV lower. It came from a later check, which compared the minima that DFT had already met with any new ones that a learned potential proposed and DFT relaxed, with the further Cl at any distance. Another may be lower still.", "series": [{"series": "A metal's adatom takes a ligand from the terrace and desorbs (the element that it takes: Cl; the atoms of that element that it already has: 1; its other ligands, which are O atoms: 0; the atoms of that element on the cell's terrace: 4)", "what_changes": "the metal and its face", "here": "Ti on Ti(0001)"}, {"series": "A metal's adatom takes a ligand from the terrace and desorbs (the metal and its face: Ti on Ti(0001); the atoms of that element that it already has: 1; its other ligands, which are O atoms: 0; the atoms of that element on the cell's terrace: 4)", "what_changes": "the element that it takes", "here": "Cl"}, {"series": "A metal's adatom takes a ligand from the terrace and desorbs (the metal and its face: Ti on Ti(0001); the element that it takes: Cl; its other ligands, which are O atoms: 0; the atoms of that element on the cell's terrace: 4)", "what_changes": "the atoms of that element that it already has", "here": 1}, {"series": "A metal's adatom takes a ligand from the terrace and desorbs (the metal and its face: Ti on Ti(0001); the element that it takes: Cl; the atoms of that element that it already has: 1; its other ligands, which are O atoms: 0)", "what_changes": "the atoms of that element on the cell's terrace", "here": 4}], "method": {"slab": "The slab was cut from the bulk crystal, with 4 atomic layers. The lowest 2 are held at the bulk's places. For this record DFT relaxed all but the 32 held atoms of the slab's 70 (Ti₆₅Cl₅), in a periodic cell of 11.71 by 11.71 Å at 120° (1.19 nm²) that is 22.5 Å high.", "dft": "Plane-wave PAW DFT, with a cutoff of 510 eV (around which the plane waves fade out), a 3×3 mesh of k-points centred on Γ, Gaussian smearing of 0.2 eV and a dipole correction. Each gas is one molecule in a box, at the same cutoff. Structures were converged on r²SCAN+rVV10's own forces, to 0.03 eV/Å unless a doubt says otherwise, by our optimiser, in which a learned potential only chooses the next point. Each energy is then a single point with a search for lower electronic states, magnetic ones included. That search keeps the metal's magnetic order.", "search": "Paths were searched with the potential PET-MAD (PET-MAD-S 1.6, learned from r²SCAN without spin), with D3(BJ) added. From 4 choices of reacting atoms it relaxed 381 poses with the bonds half made, tried to climb from 8 of them to saddles, and drove the bonds from 40 other starts, and found 30 paths, repeats included. The choices were of these sorts: with Cl pulled along the terrace; with Cl pulled off the terrace. 3 of the lowest paths were then tried in DFT. Each saddle has a negative curvature in DFT, and was followed down on both sides. A lower path, or another reaction altogether, may exist. Beside those counts, a second search from 44 new starts, with another learned potential, offered DFT one further path. The path from those searches leaves out a move of over 1 Å on the terrace. So a learned potential tried 108 hops, turns and uptakes, in search of a whole route, with any minima that the terrace's symmetry or an exchange of like atoms relates taken as one. DFT sized 1 route, by a few steps of relaxation at new minima, and across the proposed modes of new saddles. The record gives the best that DFT then followed, with each saddle converged and followed down on both sides. Not every saddle's vibrations were calculated, and at those without, only a few directions were tested for a second negative curvature.", "zero_point_terms": "They are harmonic, from the vibrations of 8 atoms at and around the reacting bonds, with all the others held.", "warnings": "The optimiser's points go through the program's interface for dynamics, which can warn of a trajectory's energy whenever the search jumps to an unrelated structure. A real change of electronic state at a given structure shows against its single point, and is then listed as a doubt."}, "known_errors": ["This sort of step hasn't been checked against measurements. In a related check of 14 measured bonds of H, O, Cl and I atoms to metals, r²SCAN+rVV10 overbound by a mean 12% (28% in the four with a halogen), where RPBE erred by 5%.", "In 25 such steps whose site and path were searched again, from other seeds and harder, the barrier moved by a mean 0.09 eV (16%). It fell by 0.1 to 0.2 eV in four, and rose by 0.1 to 0.5 eV in six. ", "Energies are electronic ones, extrapolated to no smearing, with no zero-point, thermal or entropy terms and no spin–orbit coupling. They hold for this slab and coverage, and the slab's size wasn't varied for this case.", "The adatom stands for one that a step edge, an ion or earlier etching has supplied, and the cost of making it isn't included. Real metals often etch through a thicker reacted layer, or as dimers and trimers, which weren't calculated."], "doubts": ["The leaving molecule has an open shell, for which semilocal DFT without spin–orbit coupling is less sure. That bears only on the energies to the gas."], "reacting_bonds": {"mechanism_searched": "The adatom binds one more Cl, which may also stay bound to the terrace. The path ends at the adsorbed TiCl₂, if that has a minimum, and the desorption is then given only as an energy.", "bonds_to_form": ["Ti65–Cl67"], "bonds_free_to_break_or_stay": ["Ti54–Cl67", "Ti58–Cl67", "Ti59–Cl67"]}, "outcome": "Two saddles were found on the path. The step's largest rise is from the surface before the step to the products apart. The path's end is barely a minimum, and would hardly last. At the path's end the new ligand is on 3 terrace atoms.", "values": [{"quantity": "barrier", "definition": "The energy of saddle 2 less that of the surface before the step. It's the path's largest rise from a minimum to a later saddle.", "eV": {"r²SCAN+rVV10": 0.15, "rev-vdW-DF2": 0.09}, "zero_point_term_to_add_eV": {"r²SCAN+rVV10": -0.01}}, {"quantity": "reverse barrier", "definition": "The energy of saddle 2 less that of the path's end. It's the largest such rise on the way back from the path's end, from a minimum that has the new bond, and before any clearly lower one that lacks it.", "eV": {"r²SCAN+rVV10": 0.02, "rev-vdW-DF2": 0.02, "RPBE": 0.0}, "agreement": "The slab's 2 methods with dispersion span 0.00 eV.", "zero_point_term_to_add_eV": {"r²SCAN+rVV10": -0.01}}, {"quantity": "largest rise", "definition": "Each method's own largest rise from one state to a later one, between the reactants and the products, among the states that it calculated. In r²SCAN+rVV10 it's from the surface before the step to the products apart.", "eV": {"r²SCAN+rVV10": 4.75, "rev-vdW-DF2": 4.93, "RPBE": 3.41}, "agreement": "The slab's 2 methods with dispersion span 0.18 eV, or 4% of r²SCAN+rVV10's value.", "zero_point_term_to_add_eV": {"r²SCAN+rVV10": -0.04}}, {"quantity": "reaction energy", "definition": "The energy of the products apart less that of the surface before the step. It's negative where the step releases energy. The surface after is the lowest of 3 relaxed forms.", "eV": {"r²SCAN+rVV10": 4.75, "rev-vdW-DF2": 4.93, "RPBE": 3.41}, "agreement": "The slab's 2 methods with dispersion agree on the sign, and span 0.18 eV, or 4% of r²SCAN+rVV10's value. RPBE, without dispersion, has the same sign as r²SCAN+rVV10.", "zero_point_term_to_add_eV": {"r²SCAN+rVV10": -0.04}}, {"quantity": "reaction energy before anything leaves", "definition": "The energy of the path's end less that of the surface before the step. The path's end may not be the adsorbed product's lowest form.", "eV": {"r²SCAN+rVV10": 0.13, "rev-vdW-DF2": 0.07}, "zero_point_term_to_add_eV": {"r²SCAN+rVV10": -0.01}}, {"quantity": "desorption energy of what leaves", "definition": "The energy of the products apart less that of the path's end. It includes the surface's relaxation afterwards, and no barrier to it was searched for. The path's end may not be the adsorbed product's lowest form.", "eV": {"r²SCAN+rVV10": 4.62, "rev-vdW-DF2": 4.86, "RPBE": 3.3}, "agreement": "The slab's 2 methods with dispersion agree on the sign, and span 0.24 eV, or 5% of r²SCAN+rVV10's value. RPBE, without dispersion, has the same sign as r²SCAN+rVV10.", "zero_point_term_to_add_eV": {"r²SCAN+rVV10": -0.03}}, {"quantity": "reaction energy to the lowest adsorbed product found", "definition": "The energy of the lowest adsorbed product of a separate search, to which no path is given, less that of the surface before the step. In it the adatom is on 5 terrace atoms, and has Cl at 2.43 Å (on 2 terrace atoms) and Cl at 2.43 Å (on 2 terrace atoms).", "eV": {"r²SCAN+rVV10": 0.04}}, {"quantity": "desorption energy from the lowest adsorbed product found", "definition": "The energy of the products apart less that of this adsorbed product. No barrier to it was searched for.", "eV": {"r²SCAN+rVV10": 4.7, "rev-vdW-DF2": 5.14, "RPBE": 3.64}, "agreement": "The slab's 2 methods with dispersion agree on the sign, and span 0.44 eV, or 9% of r²SCAN+rVV10's value. RPBE, without dispersion, has the same sign as r²SCAN+rVV10."}], "rate_constants": {"about": "log₁₀ of rates in s⁻¹ over one saddle at one site, by harmonic transition-state theory. Each takes its method's energies, and r²SCAN+rVV10's quantum vibrations of the atoms that the zero-point terms cover, with those under 50 cm⁻¹ raised to that. The spread is that of the methods with dispersion. It isn't the whole error, since tunnelling, other paths, anharmonic motion and the other atoms' entropy are left out. None is given where a barrier is too low for the theory, or from a molecule that the method binds by under 3kT. They haven't been checked against measurements, and aren't rates of growth or etching.", "tables": [{"of": "From the surface before the step over saddle 2. The products lie above this saddle, so the whole step can be far slower.", "rates": [{"celsius": 25, "log10_per_second": {"r²SCAN+rVV10": 10.2, "rev-vdW-DF2": 11.2, "RPBE": 10.8}, "spread_in_decades": 1.0}, {"celsius": 250, "log10_per_second": {"r²SCAN+rVV10": 11.2, "rev-vdW-DF2": 11.8, "RPBE": 11.6}, "spread_in_decades": 0.6}, {"celsius": 600, "log10_per_second": {"r²SCAN+rVV10": 11.8, "rev-vdW-DF2": 12.1, "RPBE": 12.0}, "spread_in_decades": 0.3}]}]}, "notes": ["In the surface after the step the other adsorbed Cl atoms are in the lowest arrangement that was relaxed for this record, so the energies to the gas include their rearranging.", "rev-vdW-DF2's values are less sure, since the program warned of the surface before the step, the surface after the step, saddle 1 and saddle 2 (unconfirmed state).", "In rev-vdW-DF2 the atoms' moments differ much from r²SCAN+rVV10's in the surface before the step, the surface after the step, saddle 1, saddle 2 and the path's end.", "In RPBE the atoms' moments differ much from r²SCAN+rVV10's in the surface before the step, the surface after the step, saddle 1, saddle 2 and the path's end."], "states": {"about": "All of these are r²SCAN+rVV10's, unless a key names another method. An atom's number is its place in the cell, and a bonded neighbour is any atom within about 1.3 times the sum of the covalent radii, which at a saddle can be a mere contact. Energies count from the surface before the step, with any arriving gas far away. An imaginary wavenumber is from DFT's curvature along a direction that the optimiser's model gave, so its size is a lower limit. Bader's charges are left out where their basins were doubtful, and on a slab with covalent bonds between like atoms, where their signs can mislead. Löwdin's are on another scale, and are too positive by the electrons that their orbitals miss, as their mean shows. Atoms' moments are Hirshfeld's. Where a molecule has no bound empty level, its LUMO is a state of its box. A d band's centre is taken from 10 eV below the Fermi level to 5 eV above. The dipole is the whole cell's, and is positive where its positive end is on top.", "in_order": [{"state": "the surface before the step", "is": "a minimum", "energy_eV": 0.0, "lengths_Å": {"Ti65–Cl67": 4.24, "Ti54–Cl67": 2.49, "Ti58–Cl67": 2.47, "Ti59–Cl67": 3.67}, "bonded_neighbours_Å": {"Ti54": "Cl67 2.49, 9 Ti at 2.76 to 3.04", "Ti58": "Cl67 2.47, 10 Ti at 2.78 to 3.37", "Ti59": "Cl66 2.53, 10 Ti at 2.75 to 3.11", "Ti65": "Ti63 2.31, Ti64 3.11, Ti59 3.11, Ti52 3.37, Ti58 3.37, Cl66 2.62", "Cl67": "Ti58 2.47, Ti54 2.49, Ti53 2.54"}, "loewdin_charges_e": {"Ti54": 0.27, "Ti58": 0.29, "Ti59": 0.29, "Ti65": 0.33, "Cl67": -0.33, "mean of all atoms": 0.16}, "moments_muB": {"cell": 11.32, "Ti54": -1.0, "Ti58": -0.66, "Ti59": -0.52, "Ti65": 1.54, "Cl67": -0.1}, "work_function_eV": 3.71, "d_band_centres_from_the_fermi_level_eV": {"Ti54": 0.93, "Ti58": 0.97, "Ti59": 0.88, "Ti65": 1.18}, "cell's_moment_by_method_muB": {"r²SCAN+rVV10": 11.3, "rev-vdW-DF2": 12.6, "RPBE": 10.6}, "dipole_e_Å": 0.25}, {"state": "the path's start", "is": "a minimum", "energy_eV": 0.0, "lengths_Å": {"Ti65–Cl67": 4.24, "Ti54–Cl67": 2.49, "Ti58–Cl67": 2.47, "Ti59–Cl67": 3.67}}, {"state": "saddle 1", "is": "a saddle", "energy_eV": 0.13, "lengths_Å": {"Ti65–Cl67": 3.77, "Ti54–Cl67": 2.44, "Ti58–Cl67": 2.47, "Ti59–Cl67": 2.81}, "angles_deg": {"Ti54–Cl67–Ti65": 118, "Ti58–Cl67–Ti65": 63, "Ti59–Cl67–Ti65": 54}, "imaginary_wavenumber_per_cm": 38, "bonded_neighbours_Å": {"Ti54": "Cl67 2.44, 9 Ti at 2.73 to 3.16", "Ti58": "Cl67 2.47, 9 Ti at 2.76 to 3.16", "Ti59": "Cl66 2.53, Cl67 2.81, 10 Ti at 2.79 to 3.14", "Ti65": "Ti63 2.31, Ti64 3.09, Ti59 3.12, Ti52 3.30, Cl66 2.66", "Cl67": "Ti54 2.44, Ti58 2.47, Ti59 2.81"}, "loewdin_charges_e": {"Ti54": 0.24, "Ti58": 0.26, "Ti59": 0.35, "Ti65": 0.34, "Cl67": -0.34, "mean of all atoms": 0.16}, "moments_muB": {"cell": 11.48, "Ti54": -0.87, "Ti58": -0.67, "Ti59": -0.56, "Ti65": 1.56, "Cl67": -0.07}, "work_function_eV": 3.72, "dipole_e_Å": 0.25, "other_bonds_since_the_reactants": "Ti53–Cl67 parted"}, {"state": "intermediate 1", "is": "a minimum", "energy_eV": 0.13, "lengths_Å": {"Ti65–Cl67": 3.67, "Ti54–Cl67": 2.45, "Ti58–Cl67": 2.48, "Ti59–Cl67": 2.71}, "other_bonds_since_the_reactants": "Ti53–Cl67 parted"}, {"state": "saddle 2", "is": "a saddle", "energy_eV": 0.15, "lengths_Å": {"Ti65–Cl67": 3.06, "Ti54–Cl67": 2.54, "Ti58–Cl67": 2.5, "Ti59–Cl67": 2.6}, "angles_deg": {"Ti54–Cl67–Ti65": 126, "Ti58–Cl67–Ti65": 70, "Ti59–Cl67–Ti65": 62}, "imaginary_wavenumber_per_cm": 52, "bonded_neighbours_Å": {"Ti54": "Cl67 2.54, 9 Ti at 2.77 to 3.10", "Ti58": "Cl67 2.50, 10 Ti at 2.77 to 3.22", "Ti59": "Cl66 2.55, Cl67 2.60, 10 Ti at 2.79 to 3.10", "Ti65": "Ti63 2.31, Ti59 2.96, Ti64 3.17, Ti58 3.22, Cl66 2.66", "Cl67": "Ti58 2.50, Ti54 2.54, Ti59 2.60"}, "loewdin_charges_e": {"Ti54": 0.26, "Ti58": 0.26, "Ti59": 0.32, "Ti65": 0.37, "Cl67": -0.34, "mean of all atoms": 0.16}, "moments_muB": {"cell": 11.27, "Ti54": -1.0, "Ti58": -0.64, "Ti59": -0.35, "Ti65": 1.54, "Cl67": -0.07}, "work_function_eV": 3.74, "other_bonds_since_the_reactants": "Ti53–Cl67 parted"}, {"state": "the path's end", "is": "a minimum", "energy_eV": 0.13, "lengths_Å": {"Ti65–Cl67": 2.71, "Ti54–Cl67": 2.62, "Ti58–Cl67": 2.51, "Ti59–Cl67": 2.59}, "bonded_neighbours_Å": {"Ti54": "Cl67 2.62, 9 Ti at 2.79 to 3.06", "Ti58": "Cl67 2.51, 10 Ti at 2.78 to 3.12", "Ti59": "Cl66 2.56, Cl67 2.59, 10 Ti at 2.78 to 3.06", "Ti65": "Ti63 2.33, Ti59 2.88, Ti58 3.12, Ti64 3.21, Cl66 2.67, Cl67 2.71", "Cl67": "Ti58 2.51, Ti59 2.59, Ti54 2.62, Ti65 2.71"}, "loewdin_charges_e": {"Ti54": 0.27, "Ti58": 0.25, "Ti59": 0.3, "Ti65": 0.4, "Cl67": -0.33, "mean of all atoms": 0.16}, "moments_muB": {"cell": 11.12, "Ti54": -1.07, "Ti58": -0.59, "Ti59": -0.27, "Ti65": 1.48, "Cl67": -0.06}, "work_function_eV": 3.75, "other_bonds_since_the_reactants": "Ti53–Cl67 parted"}, {"state": "the surface after the step", "is": "a minimum", "bonded_neighbours_Å": {"Ti54": "9 Ti at 2.74 to 2.96", "Ti58": "Cl70 2.50, 9 Ti at 2.79 to 3.00", "Ti59": "Cl68 2.50, 9 Ti at 2.79 to 3.02"}, "loewdin_charges_e": {"Ti54": 0.19, "Ti58": 0.27, "Ti59": 0.28, "mean of all atoms": 0.17}, "moments_muB": {"cell": 4.27, "Ti54": -1.31, "Ti58": -1.07, "Ti59": -1.11}, "work_function_eV": 4.03, "cell's_moment_by_method_muB": {"r²SCAN+rVV10": 4.3, "rev-vdW-DF2": 10.4, "RPBE": 4.8}, "dipole_e_Å": 0.03}, {"state": "the leaving gas", "is": "a molecule of TiCl₂", "lengths_Å": {"Ti65–Cl67": 2.23}, "bonded_neighbours_Å": {"Ti65": "Cl67 2.23, Cl66 2.23", "Cl67": "Ti65 2.23"}, "bader_charges_e": {"Ti65": 1.35, "Cl67": -0.68}, "loewdin_charges_e": {"Ti65": 0.95, "Cl67": -0.42, "mean of all atoms": 0.03}, "moments_muB": {"molecule": 2.0, "Ti65": 1.99}, "homo_lumo_gap_eV": {"r²SCAN+rVV10": 1.42}}]}, "structures": {"about": "Positions in Å of the reacting groups and the atoms that hold them, with the vacuum along +z. The minima and saddles are r²SCAN+rVV10's. The slab is periodic in its plane, so two bonded atoms may be printed a cell apart.", "the path's start": "Ti52 8.77 8.34 12.99; Ti53 4.41 0.83 13.12; Ti54 2.92 3.45 12.94; Ti58 5.94 3.45 12.99; Ti59 4.51 5.91 12.96; Ti60 2.95 8.44 13.22; Ti63 7.34 5.91 12.51; Ti64 5.92 8.35 12.96; Ti65 7.02 6.09 14.79; Cl66 4.76 7.40 14.99; Cl67 4.43 2.73 14.80", "saddle 1": "Ti52 8.75 8.39 13.01; Ti53 4.45 0.88 13.07; Ti54 2.85 3.50 12.87; Ti58 6.01 3.43 12.94; Ti59 4.54 5.79 13.08; Ti60 3.00 8.39 13.22; Ti63 7.35 5.90 12.50; Ti64 5.93 8.33 12.98; Ti65 7.13 6.13 14.79; Cl66 4.79 7.37 15.04; Cl67 4.37 3.56 14.78", "saddle 2": "Ti52 8.76 8.37 13.03; Ti53 4.47 0.83 13.03; Ti54 2.92 3.51 12.94; Ti58 5.96 3.43 12.95; Ti59 4.51 5.88 13.03; Ti60 2.97 8.43 13.22; Ti63 7.33 5.90 12.51; Ti64 5.94 8.34 12.99; Ti65 6.90 5.91 14.78; Cl66 4.75 7.46 15.01; Cl67 4.49 4.04 14.87", "the path's end": "Ti52 8.77 8.37 13.03; Ti53 4.47 0.84 13.01; Ti54 2.97 3.50 12.97; Ti58 5.94 3.42 12.94; Ti59 4.50 5.91 13.00; Ti60 2.96 8.44 13.22; Ti63 7.31 5.89 12.53; Ti64 5.95 8.34 12.99; Ti65 6.76 5.79 14.78; Cl66 4.71 7.51 14.99; Cl67 4.59 4.17 14.91"}, "notes_on_the_results": {"doubts": ["This slab's lowest state is magnetic in r²SCAN+rVV10, and more weakly so in RPBE, which wasn't checked against a measurement."]}, "run_times": ["search for an adatom's site with the learned potential PET-MAD and D3(BJ), 2 runs (70 atoms): 274 to 329 s each on 16 vCPUs (AMD EPYC, Intel Xeon).", "r²SCAN+rVV10 relaxation, with the learned potential PET-MAD choosing the steps, 13 runs (67 to 70 atoms): 335 to 1,223 s each on 32 vCPUs (AMD EPYC, AMD EPYC 9755, Intel Xeon).", "r²SCAN+rVV10 single point, with a search for lower electronic states, 19 runs (67 to 70 atoms): 246 to 769 s each on 32 vCPUs (AMD EPYC, AMD EPYC 9755, Intel Xeon).", "r²SCAN+rVV10 relaxations of a molecule in the DFT code, from several shapes and spins (3 atoms): 823 s on 8 vCPUs (AMD EPYC).", "starts for a second search with the learned potential PET-MAD and D3(BJ), 2 runs (70 atoms): 227 to 251 s each on 8 vCPUs (AMD EPYC).", "searches for saddles and their ends with a learned potential, and not DFT, 7 runs (70 atoms): 3 to 43 s each on one shared H100.", "single points on a second search's paths with the learned potential PET-MAD and D3(BJ), 2 runs (70 atoms): 26 to 27 s each on 4 vCPUs (Intel Xeon).", "search for the step's paths with the learned potential PET-MAD and D3(BJ), 2 runs (70 atoms): 996 to 1,451 s each on 16 vCPUs (AMD EPYC).", "r²SCAN+rVV10 search for saddles and their ends in the DFT code, with the learned potential PET-MAD choosing the steps, 2 runs (70 atoms): 3,296 to 4,054 s each on 32 vCPUs (AMD EPYC 9755, Intel Xeon).", "relaxations with the learned potential PET-MAD and D3(BJ) (67 atoms): 197 s on 8 vCPUs (AMD EPYC).", "r²SCAN+rVV10 relaxation of a molecule in the DFT code, with the learned potential PET-MAD choosing the steps, 2 runs (3 atoms): 196 to 1,110 s each on 8 vCPUs (Intel Xeon).", "r²SCAN+rVV10 single point of a molecule in the DFT code, with a search for lower electronic states, 2 runs (3 atoms): 43 to 179 s each on 8 vCPUs (AMD EPYC, Intel Xeon).", "rev-vdW-DF2 single point of a molecule in the DFT code, with a search for lower electronic states (3 atoms): 52 s on 8 vCPUs (Intel Xeon).", "RPBE single point of a molecule in the DFT code, with a search for lower electronic states (3 atoms): 24 s on 8 vCPUs (Intel Xeon).", "rev-vdW-DF2 single point, with a search for lower electronic states, 2 runs (70 atoms): 1,172 to 1,495 s each on 32 vCPUs (AMD EPYC 9755).", "RPBE single point, with a search for lower electronic states, 2 runs (70 atoms): 367 to 437 s each on 32 vCPUs (AMD EPYC 9755).", "rev-vdW-DF2 single points on 3 structures in the DFT code, with a search for lower electronic states, 2 runs (70 atoms): 3,078 to 3,244 s each on 32 vCPUs (AMD EPYC 9755).", "RPBE single points on 3 structures in the DFT code, with a search for lower electronic states, 2 runs (70 atoms): 1,209 to 1,279 s each on 32 vCPUs (AMD EPYC 9755, Intel Xeon).", "r²SCAN+rVV10 force constants by finite differences in the DFT code, 6 runs (67 to 70 atoms): 1,656 to 4,440 s each on 32 vCPUs (AMD EPYC 9755, Intel Xeon).", "r²SCAN+rVV10 force constants by finite differences in the DFT code (3 atoms): 383 s on 8 vCPUs (Intel Xeon).", "relaxations with a learned potential, and not DFT (70 atoms): 1 s on one shared H100.", "r²SCAN+rVV10 rough relaxation of a proposed minimum in the DFT code, with the learned potential PET-MAD choosing the steps (70 atoms): 742 s on 32 vCPUs (AMD EPYC 9755).", "r²SCAN+rVV10 rough relaxation of a proposed saddle across its mode in the DFT code, with the learned potential PET-MAD choosing the steps (70 atoms): 711 s on 32 vCPUs (AMD EPYC 9755)."]}